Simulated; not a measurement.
{"formula": "CaY6Te8", "space_group": "Fm-3m", "property": "orbital make-up of the electronic states", "method": {"name": "r²SCAN+rVV10, with Löwdin's projections of the states", "program": "our DFT code", "known_error": "In our tests on 61 crystals, our DFT code and VASP agreed within 0.05 eV on a centre and 1 point on a share nine times in ten, but another choice of orbitals often changes a share by 10 to 60% of itself, and typically moves a centre by 0.1 eV, or by 0.3 for an early metal's d and 0.7 for a metal's p."}, "notes": ["Our DFT code projects the states on free atoms' orbitals, made orthogonal by Löwdin's method, and our own script averages over energy, so counts and shares are approximate.", "A shell's centre is the mean energy of the middle 80% of its filled states, over all its element's atoms, and its marks are the means around their 10% and 90% points. Its count includes its share of the bonds, so a formally empty shell has one too.", "Energies are from the Fermi level, and states are counted down to −17 eV. A shell may have gaps between its marks, so its centre is a mean and needn't be a level. Weight in a distant band can pull a mark far out, and the centre too.", "Densities of states are of both spins, and are converged to about 5%, except beside narrow peaks and in dips. Those at the Fermi level are averaged over about 0.1 eV, so beside a steep edge they take in its tail.", "The rest of the states lies in shells that aren't named, such as most elements' outer s, or in no orbital, as between the atoms. Most metals' empty p shells aren't projected on, so their neighbours' counts and shares take in part of that weight.", "The empty d shell of Ca is projected on for the shares, and not for the counts.", "The d shells of Ca and Y are wide enough to take in part of the neighbours' states, so their weight in the filled states and at the Fermi level can be too high.", "These states are calculated without spin–orbit coupling, which would split Te 5p."], "structure": {"cell": {"a": 12.264}, "sites": [["Ca", "4a", 0, 0, 0], ["Y", "24d", 0, 0.25, 0.25], ["Te", "8c", 0.25, 0.25, 0.25], ["Te", "24e", 0.2565, 0, 0]], "relaxed_in": "r²SCAN+rVV10", "starting_structure": "a calculated one from the Alexandria database"}, "values": {"filled_shells": {"Y 4d": {"electrons_per_atom": 2.2, "centre_eV": null, "lower_mark_eV": null, "upper_mark_eV": -0.4}, "Te 5s": {"electrons_per_atom": 1.7, "centre_eV": -12.45, "lower_mark_eV": -13.1, "upper_mark_eV": -12.0}, "Te 5p": {"electrons_per_atom": 4.6, "centre_eV": -4.09, "lower_mark_eV": -5.5, "upper_mark_eV": -2.7}}, "states_at_the_fermi_level_per_eV_per_atom": 0.32, "mean_states_per_eV_per_atom_in_ranges_from_the_fermi_level": {"−1.5 to 0 eV": 0.18, "−0.3 to 0 eV": 0.26, "0 to 0.3 eV": 0.39, "0 to 1.5 eV": 0.77}, "shares_at_the_fermi_level_percent": {"Y 4d": 79, "Te 5p": 10, "Ca 3d": 3, "Te 5s": 1, "the rest": 7}, "states_at_the_fermi_level_per_eV_per_atom_of_its_element": {"Ca 3d": 0.16, "Y 4d": 0.63, "Te 5s": 0.004, "Te 5p": 0.057}}, "ground_state": {"method": "r²SCAN+rVV10", "program": "our DFT code", "energy_above_hull_meV_per_atom": 24, "magnetic_order": "none"}, "notes_on_the_results": {"notes": ["Part of Y 4d lies far down, among the s bands, which pull its lower mark down to −9.5 eV, and can pull its centre too, which comes out at −3.63 eV, so neither is given as a value.", "Within 1.5 eV of the Fermi level the density of states, per eV and atom and averaged over about 0.1 eV, is highest (1.35) at the upper end of that range. Unaveraged, it is under 0.002, as in a gap or a very light band, from about −1.97 to −1.42 eV."]}, "run_times": {"this_property": ["Our DFT code, r²SCAN+rVV10 single point with density of states, 2 runs (15 atoms, 5×5×5 k-mesh, 10×10×10 k-mesh for the density of states): 23 to 29 s each on 16 vCPUs (AMD EPYC).", "Of these, the runs added for the analysis of the shells (methods run: r²SCAN+rVV10) used 6.1 vCPU-minutes.", "Of these, the runs added for the analysis of the Fermi level (methods run: r²SCAN+rVV10) used 7.7 vCPU-minutes.", "A calculation may also rest on runs that weren't added for it."]}}